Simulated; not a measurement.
{"formula": "MgZn3Se4", "space_group": "I-42m", "property": "pair of antisites", "of": {"defect": "Mg and Zn on each other's sites", "charge": 0}, "method": {"name": "r²SCAN supercell, relaxed in a fixed cell", "program": "dft", "known_error": "It wasn't checked against measurement; in seven tests a larger cell changed it by up to 0.34 eV, and may change it by more where the two atoms aren't neighbours or leave their sites."}, "notes": ["Two nearby atoms of unlike elements, from among Mg and Zn, were exchanged in a supercell of 64 atoms that repeats every 11.5 Å, and all atoms were relaxed in the fixed cell.", "Only the neutral defect was calculated, though in a crystal with a gap a charged one may cost less.", "An element's sites are numbered in the order in which the structure lists them.", "The remaining notes are on the crystal's structure and ground state.", "The gap in r²SCAN is typically 20 to 30% too narrow, by our tests."], "structure": {"cell": {"a": 5.739, "c": 11.464}, "sites": [["Mg", "2a", 0, 0, 0], ["Zn", "2b", 0, 0, 0.5], ["Zn", "4d", 0, 0.5, 0.25], ["Se", "8i", 0.2422, 0.2422, 0.3718]], "relaxed_in": "r²SCAN", "starting_structure": "a calculated one from the Alexandria database"}, "values": {"energy_to_exchange_two_nearby_atoms_eV": -0.02}, "ground_state": {"method": "r²SCAN", "program": "dft", "energy_above_hull_meV_per_atom": 11, "magnetic_order": "none"}, "notes_on_the_results": {"notes": ["The cheapest pair is Mg–Zn2 (4.06 Å), whose exchange takes −0.02 eV. Since that is below zero, the crystal is lower with some atoms exchanged than in this order.", "The mean distance to the atoms that were nearest to each site goes from 2.56 to 2.47 Å with Zn on Mg's site (4 Se) and from 2.46 to 2.56 Å with Mg on Zn2's site (4 Se).", "The crystal's gap in r²SCAN is 2.18 eV, and the swap leaves no level deep in it, and no free electrons or holes.", "A learned potential (PET-OMat) gave DFT its first guesses, and found no other low minimum by pushing the atoms around this pair, leaving aside any in which it goes back. Also relaxed: Mg–Zn1 (4.06 Å), 0.04 eV higher."]}, "run_times": {"this_property": ["The learned potential PET-OMat, relaxations of a supercell with an antisite pair (64 atoms, 2 defect positions): 28 s on 16 vCPUs (AMD EPYC).", "r²SCAN relaxation in a fixed cell, 3 runs (64 atoms, 9 k-points): from 47 s (3 steps) to 73 s (4 steps) on 16 vCPUs (AMD EPYC), summing to 3.0 min.", "r²SCAN single point, 6 runs (64 atoms): from 63 s to 1.9 min (both of those: 9 k-points, spin-polarised) on 16 vCPUs (AMD EPYC), summing to 8.9 min.", "r²SCAN single point, 2 runs (8 atoms): 4 s (128 k-points) and 5 s (72 k-points) on 4 vCPUs (AMD EPYC 9R45).", "Together these used 3.3 vCPU-hours.", "Its runs, timed or not, include those on the perfect crystal."]}}